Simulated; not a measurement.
{"formula": "RbCdCl3", "space_group": "Pnma", "property": "point defect", "of": {"defect": "Cd on Rb's site"}, "method": {"name": "HSE06 supercell at one k-point, with the atoms held where r²SCAN+rVV10 left them after a search in PBEsol, and corrected for its size", "program": "VASP 6.6.1, with our DFT code for the band gap and the permittivities, and pydefect 0.10.1 for the correction"}, "notes": ["Charges from +1 to −1 were calculated, in a supercell of 60 atoms whose images lie 9.7 Å apart. There, at one mean-value k-point, away from Γ, VASP relaxed twelve defect structures with PBEsol, and then, with r²SCAN+rVV10, the best at each charge that the defect held. A relaxation stops, often at its first step in the second functional, once it is predicted to gain under 4 meV more in the first or 8 meV in the second, and that gain is counted. One that runs out of steps may have up to 50 meV left. The size correction (after Kumagai and Oba) uses a static permittivity of 5.5 to 7.6 by axis.", "Only the nearest neighbours are listed, so longer bonds may be left out.", "The remaining notes are on the crystal's structure and ground state.", "The gap of a halide in r²SCAN+rVV10 is typically 25 to 35% too narrow, by our tests."], "caution": "Some of these results are doubtful; see the notes after them.", "structure": {"cell": {"a": 8.882, "b": 4.017, "c": 14.893}, "sites": [["Rb", "4c", 0.0745, 0.25, 0.1736], ["Cd", "4c", 0.334, 0.25, 0.9434], ["Cl", "4c", 0.2125, 0.25, 0.7909], ["Cl", "4c", 0.331, 0.25, 0.5043], ["Cl", "4c", 0.4737, 0.25, 0.1012]], "relaxed_in": "r²SCAN+rVV10", "starting_structure": "a measured one from the Crystallography Open Database"}, "values": {"host_band_gap_eV": 5.12, "stable_charges": [1, 0, -1], "transition_levels": [{"charges": "+1/0", "above_valence_band_eV": 3.75, "below_conduction_band_eV": 1.37}, {"charges": "0/-1", "above_valence_band_eV": 3.99, "below_conduction_band_eV": 1.13}]}, "ground_state": {"method": "r²SCAN+rVV10", "program": "our DFT code", "energy_above_hull_meV_per_atom": 0, "magnetic_order": "none"}, "notes_on_the_results": {"notes": ["VASP then ran HSE06 on three of the defect's structures and on the perfect cell, with the atoms held. Those are the states that were stable in r²SCAN or might become so, and the hybrid hasn't tested any other charge. The valence-band top is the perfect cell's highest level, moved by r²SCAN's step from its k-point to the true top, and the gap of 5.1 eV is HSE06's by our DFT code.", "As the Fermi level rises through the gap, the defect's charge goes from +1 to 0, then −1. (+1/0) lies 3.75 eV above the valence-band top and 1.37 eV below the conduction-band bottom. (0/−1) lies 3.99 eV above the valence-band top and 1.13 eV below the conduction-band bottom.", "Counting from the valence-band top, the study from r²SCAN+rVV10's energies, in the same gap, has (+1/0) at 3.66 eV; (0/−1) at 4.00 eV.", "At a charge of +1, it has 5 Cl at 2.63 to 2.67 Å, where Rb had 9 Cl at 3.26 to 3.71 Å (of which 4 Cl are now 3.81 to 4.53 Å away), and lies 1.0 Å off the site. At a charge of 0, with one unpaired electron and 66% of the atoms' spin on one Cd, it has 6 Cl at 2.84 to 3.49 Å, where Rb had 9 Cl at 3.26 to 3.71 Å (of which 3 Cl are now 3.73 to 4.24 Å away), and lies 0.5 Å off the site. At a charge of −1, it has 9 Cl at 3.41 to 3.68 Å, 2 Rb at 3.84 Å and 1 Cd at 4.02 Å, where Rb had 9 Cl at 3.26 to 3.71 Å, 2 Rb at 4.02 Å and 1 Cd at 4.13 Å.", "HSE06 often makes so wide a gap too narrow, by a few tenths of an eV or, in the widest, by over 2 eV, so levels may lie further from one edge or both than is given, and one just inside the true gap may be missed.", "The remaining notes are on the crystal's structure and ground state.", "Learned potentials relaxed some other structures of this formula and put them higher, and DFT didn't calculate them, so one may still be lower."], "on_the_method": {"known_error": "This sort of defect wasn't checked systematically, but donors' levels deeper than 0.1 eV were 0.3 eV from measured ones on average, and anion vacancies' 0.5 eV."}}, "run_times": {"this_property": ["Our DFT code, r²SCAN single point, 2 runs (20 atoms): 18 s (20 k-points) and 30 s (84 k-points) on 4 vCPUs (AMD EPYC).", "Our DFT code, r²SCAN single point with band energies, 2 runs (20 atoms, 20 k-points): 10 s (bands at 22 k-points) and 18 s (bands at 61 k-points) on 16 vCPUs (AMD EPYC).", "Our DFT code, HSE06 single point with band energies (20 atoms, 18 k-points, bands at 2 k-points): 2.5 min on 16 vCPUs (AMD EPYC).", "Our DFT code, r²SCAN single point with band energies (20 atoms, 32 k-points, bands at 4 k-points): 23 s on 4 vCPUs (AMD EPYC).", "Our DFT code, r²SCAN DFPT Γ-point phonons, permittivity and Born charges with their ground state (20 atoms, 20 k-points, further k-points of its own for the field's response): 61 s on 16 vCPUs (AMD EPYC).", "pydefect, finite-size charge corrections, 13 runs: 2 to 3 s each on 4 vCPUs, summing to 37 s.", "Its runs, timed or not, include those on the perfect crystal, and the semilocal search for the defect's structures."]}}